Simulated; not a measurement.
{"formula": "Ga2O3", "space_group": "C2/m", "property": "a dopant's or impurity's charge states, levels and formation energy", "of": {"defect": "Pb on Ga's site", "site": ["Ga", "4i", 0.3413, 0, 0.1856]}, "series": ["Guests on Ga's site in Ga2O3 (C2/m)", "Pb on Ga's site in different crystals"], "results": {"r²SCAN": {"method": {"name": "r²SCAN supercell at one k-point, searched from several starting structures in PBEsol, corrected for its size, and set against HSE06's band edges, with the energies of the states that are stable or nearly so from a larger supercell of 160 atoms", "program": "VASP 6.6.1 for the supercells and the alignment of the band edges, and our DFT code for the host's permittivities, gap in HSE06 and competing phases, with our own scripts for the search, the relaxations and the size correction", "known_error": "As it's run here, 16 levels of single donors were 0.12 eV from measured ones on average, or 39% of their mean depth. It gave no value for 4 more, which may be the harder ones. The tests of the method as it's run here weren't blind: the calculation, and our rules for which values count, were refined after results on those cases had been seen, though nothing was fitted to them. With earlier builds and no larger supercell, a blind test missed our pass mark on 20 donors, whose depths were 0.15 eV from measured ones on average (75% of the mean depth). Formation energies were checked only for 8 interstitial 3d metals in Si, and were 0.43 eV (16%) from measured ones on average, and mostly too low.", "formation_energies": "They are VASP's, all lowered by 0.11 eV, which is our DFT code's difference from it on single points at a charge of +1, each with its own elements. That is because VASP's PAW files here are lighter."}, "values": {"host_band_gap_in_HSE06_eV": 4.2, "stable_charges": [1, 0, -1], "transition_levels": [{"charges": "+1/0", "above_valence_band_eV": 3.32, "below_conduction_band_eV": 0.88}, {"charges": "0/-1", "above_valence_band_eV": 3.39, "below_conduction_band_eV": 0.81}], "formation_energy_with_fermi_level_at_valence_band_top_eV": {"+1": -1.1, "0": 2.21, "-1": 5.6}, "formation_energy_with_fermi_level_in_mid_gap_eV": 0.99, "growth_for_these_energies": {"favours_the_defect": "most", "chemical_potentials_from_elements_at_0_K_eV": {"Pb": -1.39, "Ga": -3.57}, "in_equilibrium_with": ["O₂ gas at 1000 K and 1 bar", "solid PbO from the Materials Project"]}, "unpaired_electrons": {"+1": 0, "0": 1, "-1": 0}}, "bader_charges": {"method": "Bader's partition of r²SCAN's density in our DFT code, on VASP's structures and spins, in units of e. They are usually much smaller than formal charges.", "by_the_cell's_charge": {"+1": {"guest": 2.21, "atom_that_it_replaces": 2.03, "nearest_neighbours": [{"element": "O", "count": 6, "mean_charge": -1.26, "in_the_perfect_crystal": -1.33}]}, "0": {"guest": 1.76, "atom_that_it_replaces": 2.03, "nearest_neighbours": [{"element": "O", "count": 6, "mean_charge": -1.28, "in_the_perfect_crystal": -1.33}]}, "−1": {"guest": 1.4, "atom_that_it_replaces": 2.03, "nearest_neighbours": [{"element": "O", "count": 6, "mean_charge": -1.32, "in_the_perfect_crystal": -1.33}]}}}, "second_code": {"method": "Our DFT code repeated the stable states in r²SCAN as single points on VASP's structures and spins, with its own PAW files and its own energies of the elements. It then searched each for a lower electronic state, with the spin free and the atoms held. The structures, the band edges, any change in a larger supercell and any hydrogen-like estimate are taken from the first calculation, so those aren't checked.", "levels_above_valence_band": {"(+1/0)": {"VASP_eV": 3.32, "dft_eV": 3.35, "difference_as_percent_of_the_gap": 0.7}, "(0/−1)": {"VASP_eV": 3.39, "dft_eV": 3.39, "difference_as_percent_of_the_gap": 0.0}}, "formation_energy_from_the_elements_in_mid_gap": {"VASP_eV": 3.28, "dft_eV": 3.17, "difference_as_percent": -3.3}, "search_by_charge": {"+1": "It found no state more than 0.05 eV lower.", "0": "It found no state more than 0.05 eV lower.", "−1": "It found no state more than 0.05 eV lower."}}, "g0w0": {"method": "Our DFT code ran G₀W₀ from r²SCAN, without spin–orbit coupling, on the host's own cell, with a k-mesh of 5×3×5, and on the defect's closed shells, with the supercell's 80 sites and one k-point. A closed shell's quasiparticle gives the level with the atoms held, and our own code corrects that for the cell's size, taking its charge as a point. VASP's energy of the relaxation that follows is added where an electron leaves, and subtracted where one arrives. A level that takes several electrons at once is the mean of its steps. These levels weren't converged in the cell's size or checked against measurements, and a d or f level can depend strongly on the functional from which G₀W₀ starts.", "host's_gap_eV": 4.91, "levels": {"(+1/0)": {"r²SCAN's_level_as_percent_of_HSE06's_gap": 79, "G₀W₀'s_level_above_its_valence_band_eV": 3.73, "as_percent_of_its_gap": 76, "steps": [{"from_charge": 1, "to_charge": 0, "G₀W₀'s_level_with_the_atoms_held_eV": 4.64, "r²SCAN's_relaxation_energy_eV": 0.89, "change_in_a_larger_supercell_eV": -0.02}]}, "(0/−1)": {"r²SCAN's_level_as_percent_of_HSE06's_gap": 81, "G₀W₀'s_level_above_its_valence_band_eV": 3.6, "as_percent_of_its_gap": 73, "steps": [{"from_charge": -1, "to_charge": 0, "G₀W₀'s_level_with_the_atoms_held_eV": 2.6, "r²SCAN's_relaxation_energy_eV": 1.03, "change_in_a_larger_supercell_eV": -0.03}]}}}}, "HSE06": {"method": {"name": "HSE06 supercell at one k-point, with the atoms relaxed from where r²SCAN left them after a search in PBEsol, and corrected for its size, with r²SCAN's changes of energy in a larger supercell of 160 atoms", "program": "Our DFT code, after the semilocal runs in VASP 6.6.1, with our own scripts for the search, the relaxations and the size correction", "known_error": "As it's run here, 19 levels of single donors were 0.10 eV from measured ones on average, or 32% of their mean depth. It gave no value for 1 more, which may be the harder ones. The tests of the method as it's run here weren't blind: the calculation, and our rules for which values count, were refined after results on those cases had been seen, though nothing was fitted to them. With an earlier build of VASP, no larger supercell and the atoms held, a blind test missed our pass mark on 20 donors, whose depths were 0.13 eV from measured ones on average (59% of the mean depth)."}, "values": {"host_band_gap_eV": 4.21, "stable_charges": [1, -1], "further_charges_may_be_stable": true, "transition_levels": [{"charges": "+1/-1", "above_valence_band_eV": 3.4, "below_conduction_band_eV": 0.81}]}}, "DD-RSH-CAM": {"method": {"name": "DD-RSH-CAM supercell at one k-point, with the atoms relaxed from where r²SCAN left them after a search in PBEsol, and corrected for its size, with r²SCAN's changes of energy in a larger supercell of 160 atoms", "program": "Our DFT code, after the semilocal runs in VASP 6.6.1, with our own scripts for the search, the relaxations and the size correction", "known_error": "As it's run here, 20 levels of single donors were 0.15 eV from measured ones on average, or 50% of their mean depth, and mostly too deep. The tests of the method as it's run here weren't blind: the calculation, and our rules for which values count, were refined after results on those cases had been seen, though nothing was fitted to them. With an earlier build of VASP, no larger supercell and the atoms held, a blind test missed our pass mark on 17 donors, whose depths were 0.19 eV from measured ones on average (79% of the mean depth)."}, "values": {"host_band_gap_eV": 5.72, "stable_charges": [1, -1], "further_charges_may_be_stable": true, "transition_levels": [{"charges": "+1/-1", "above_valence_band_eV": 4.53, "below_conduction_band_eV": 1.2}]}}}, "formation_energy_from_the_elements_in_mid_gap": {"about": "The guest comes from its element at 0 K, and any atom that it replaces returns to its own, so no compound limits their chemical potentials. The Fermi level is in the middle of HSE06's gap, and each method has its own lowest charge there. The elements have r²SCAN's structures and magnetic orders in each method, but for weak moments and moves worth under 0.05 eV, and any change that r²SCAN found in a larger supercell is added in each. Unless it's noted otherwise, the r²SCAN and rev-vdW-DF2 values are VASP's, shifted by our DFT code's difference from it on single points in r²SCAN. The HSE06 value comes from the same code and supercells as its levels, with no dispersion forces. The rev-vdW-DF2 value comes from single points in VASP on r²SCAN's structures and spins, at each charge within 0.5 eV of the lowest in r²SCAN. HSE06's and rev-vdW-DF2's formation energies haven't been checked against measurements.", "r²SCAN": {"program": "VASP, shifted towards our DFT code", "charge": 1, "energy_eV": 3.17}, "HSE06": {"program": "our DFT code", "charge": 1, "energy_eV": 3.39, "by_charge_with_fermi_level_at_valence_band_top_eV": {"+1": 1.28, "−1": 8.07}}, "rev-vdW-DF2": {"program": "VASP, shifted towards our DFT code", "charge": 1, "energy_eV": 3.15}, "agreement": {"on_the_sign": "they agree", "spread_eV": 0.24, "spread_as_percent_of_the_mean_size": 7}}, "explaining_quantities": {"about": "These are for the first supercell, and the charges that came out stable, except those whose energy is only an estimate. Each functional relaxes from the last one's structure, and stops once it's predicted to gain under 8 meV more (16 in r²SCAN, after its first step), so distances may be a few hundredths of an Å off its own minimum, or still the last one's. One k-point can split bonds that should be equal, by as much as 6% for a soft centre in a narrow gap, and so a splitting of that size doesn't show a real distortion. A guest's move off its site may be false too. Orbitals are Kohn–Sham ones at the supercell's one k-point, which misses the band edges, and count from that functional's own valence-band top with no correction for the cell's charge, so they aren't transition levels. The nearest atoms needn't all be bonded.", "host_band_edges_on_r²SCAN's_structure_with_the_mean_potentials_aligned": {"r²SCAN": {"valence_band_top_eV": 0.0, "conduction_band_bottom_eV": 3.0}, "HSE06": {"valence_band_top_eV": -0.86, "conduction_band_bottom_eV": 3.34}}, "host_static_permittivity_in_r²SCAN_principal_values": [10.1, 10.5, 12.4], "r²SCAN": {"moments_and_shares": "within VASP's atomic spheres", "nearest_atoms_of_the_replaced_atom_Å": {"O": [1.94, 1.95, 1.95, 2.01, 2.07, 2.07]}, "by_charge": {"+1": {"nearest_atoms_Å": {"O": [2.09, 2.11, 2.11, 2.17, 2.2, 2.2]}, "guest_off_its_site_Å": 0.07, "largest_move_of_a_host_atom_Å": 0.2, "the_cell's_moment_μB": 0, "highest_filled_orbital": {"eV": -0.08, "percent_on_the_guest": 0}, "lowest_empty_orbital": {"eV": 3.06, "percent_on_the_guest": 28}}, "0": {"nearest_atoms_Å": {"O": [2.2, 2.22, 2.23, 2.3, 2.35, 2.35]}, "guest_off_its_site_Å": 0.2, "largest_move_of_a_host_atom_Å": 0.39, "the_cell's_moment_μB": 1, "moment_on_the_guest_μB": 0.26, "highest_filled_orbital": {"eV": 2.1, "percent_on_the_guest": 32}, "lowest_empty_orbital": {"eV": 2.69, "percent_on_the_guest": 31}}, "-1": {"nearest_atoms_Å": {"O": [2.29, 2.37, 2.38, 2.41, 2.45, 2.46]}, "guest_off_its_site_Å": 0.29, "largest_move_of_a_host_atom_Å": 0.59, "the_cell's_moment_μB": 0, "highest_filled_orbital": {"eV": 1.98, "percent_on_the_guest": 28}, "lowest_empty_orbital": {"eV": 4.1, "percent_on_the_guest": 2}}}}, "HSE06": {"moments_and_shares": "Hirshfeld's and Voronoi's, in our DFT code", "nearest_atoms_of_the_replaced_atom_Å": {"O": [1.94, 1.94, 1.94, 2.01, 2.08, 2.08]}, "by_charge": {"+1": {"nearest_atoms_Å": {"O": [2.09, 2.09, 2.09, 2.15, 2.18, 2.19]}, "guest_off_its_site_Å": 0.05, "largest_move_of_a_host_atom_Å": 0.17, "the_cell's_moment_μB": 0, "highest_filled_orbital": {"eV": -0.09, "percent_on_the_guest": 0}, "lowest_empty_orbital": {"eV": 4.38, "percent_on_the_guest": 20}}, "-1": {"nearest_atoms_Å": {"O": [2.28, 2.34, 2.34, 2.4, 2.45, 2.46]}, "guest_off_its_site_Å": 0.26, "largest_move_of_a_host_atom_Å": 0.55, "the_cell's_moment_μB": 0, "highest_filled_orbital": {"eV": 2.49, "percent_on_the_guest": 28}, "lowest_empty_orbital": {"eV": 5.32, "percent_on_the_guest": 2}}}}, "DD-RSH-CAM": {"moments_and_shares": "Hirshfeld's and Voronoi's, in our DFT code", "nearest_atoms_of_the_replaced_atom_Å": {"O": [1.94, 1.94, 1.94, 2.01, 2.08, 2.08]}, "by_charge": {"+1": {"nearest_atoms_Å": {"O": [2.08, 2.08, 2.08, 2.14, 2.17, 2.18]}, "guest_off_its_site_Å": 0.04, "largest_move_of_a_host_atom_Å": 0.16, "the_cell's_moment_μB": 0, "highest_filled_orbital": {"eV": -0.1, "percent_on_the_guest": 0}, "lowest_empty_orbital": {"eV": 6.04, "percent_on_the_guest": 18}}, "-1": {"nearest_atoms_Å": {"O": [2.28, 2.33, 2.34, 2.4, 2.45, 2.47]}, "guest_off_its_site_Å": 0.24, "largest_move_of_a_host_atom_Å": 0.55, "the_cell's_moment_μB": 0, "highest_filled_orbital": {"eV": 2.93, "percent_on_the_guest": 31}, "lowest_empty_orbital": {"eV": 6.89, "percent_on_the_guest": 2}}}}}, "structure": {"host": {"relaxed_in": "r²SCAN", "relaxed_by": "our DFT code", "cell": {"a": 12.256, "b": 3.04, "c": 5.809, "beta": 103.81}, "sites": [["Ga", "4i", 0.0905, 0, 0.2948], ["Ga", "4i", 0.3413, 0, 0.1856], ["O", "4i", 0.1642, 0, 0.6091], ["O", "4i", 0.1733, 0, 0.0635], ["O", "4i", 0.4963, 0, 0.7562]], "starting_structure": "a measured one from the Crystallography Open Database"}, "defect_in_r²SCAN": {"supercell_vectors_Å": [[7.517, 1.52, -5.638], [-6.128, 7.599, -0.002], [4.74, 7.599, 5.643]], "the_16_nearest_atoms_from_the_guest_by_charge_Å": {"+1": [["O", 2.07, 0.0, 0.31], ["O", -0.44, 1.68, 1.19], ["O", -0.43, -1.69, 1.19], ["O", -2.02, 0.0, -0.79], ["O", 0.14, -1.61, -1.5], ["O", 0.14, 1.61, -1.5], ["Ga", -0.02, -3.13, -0.07], ["Ga", -0.02, 3.13, -0.08], ["Ga", -1.78, -1.54, -2.19], ["Ga", -1.78, 1.55, -2.19], ["O", 1.09, 0.0, 3.06], ["Ga", 0.12, 1.56, 2.95], ["Ga", 0.12, -1.56, 2.96], ["Ga", -3.33, -0.01, 0.56], ["Ga", 2.99, -1.58, 0.58], ["Ga", 2.99, 1.58, 0.58]], "0": [["O", 2.19, 0.0, 0.12], ["O", -0.55, 1.84, 1.12], ["O", -0.54, -1.85, 1.13], ["O", -2.08, 0.0, -0.97], ["O", 0.13, -1.67, -1.64], ["O", 0.12, 1.67, -1.65], ["O", 1.07, 0.0, 2.89], ["Ga", -0.02, 3.12, -0.22], ["Ga", -0.01, -3.13, -0.2], ["Ga", 0.1, 1.58, 2.82], ["Ga", 0.1, -1.58, 2.82], ["Ga", -1.76, 1.53, -2.3], ["Ga", -1.76, -1.54, -2.3], ["Ga", -3.32, -0.01, 0.42], ["Ga", 3.01, 1.58, 0.45], ["Ga", 3.02, -1.58, 0.46]], "-1": [["O", 2.29, 0.0, 0.02], ["O", -0.64, -1.99, 1.1], ["O", -0.66, 2.0, 1.09], ["O", -2.13, 0.0, -1.12], ["O", 0.12, -1.71, -1.75], ["O", 0.1, 1.72, -1.75], ["O", 1.06, 0.01, 2.82], ["Ga", 0.08, 1.6, 2.7], ["Ga", -0.01, -3.12, -0.28], ["Ga", 0.08, -1.59, 2.71], ["Ga", -0.04, 3.13, -0.3], ["Ga", -3.3, -0.01, 0.31], ["Ga", -1.75, -1.53, -2.38], ["Ga", -1.76, 1.53, -2.38], ["Ga", 3.03, 1.59, 0.36], ["Ga", 3.04, -1.58, 0.38]]}}}, "notes": {"on all the methods": ["Charges from +1 to −1 were calculated, in a supercell of 80 atoms whose images lie 9.5 Å apart. There, at one mean-value k-point, away from Γ, VASP relaxed 42 defect structures with PBEsol, and then, with r²SCAN, the best at each charge that the defect held. A relaxation stops, often at its first step in the second functional, once it is predicted to gain under 4 meV more in the first or 8 meV in the second (16 after its first step), and that gain is counted. One that runs out of steps may have up to 50 meV left. The size correction (after Kumagai and Oba) uses a static permittivity of 10.1 to 12.5 by axis. Of the structures in PBEsol, 12 began from random distortions on the reported site, at charges of +1, 0 and −1. Where PBEsol left other forms near the best there, the lowest few were relaxed in r²SCAN too. That stage found no clearly lower state that is counted. Each of two sites of Ga had its own search through the charges. The numbers here are for the site Ga2, on which the defect costs least in r²SCAN, to within 0.05 eV, at a charge of 0.", "Spin–orbit coupling is left out, and could move a level in the 6p shell of Pb by half an eV or more, though hardly one in its 6s shell.", "The levels on the other site are only for information, and are from r²SCAN's energies in the first supercell, counted from HSE06's valence-band top. On Ga1 it costs 0.56 eV more in mid-gap, and has (+1/0) at 2.98 eV; (0/−1) at 3.53 eV.", "Only the nearest neighbours are listed, so longer bonds may be left out.", "An element's sites are numbered in the order in which the structure lists them.", "Every value leaves out spin–orbit coupling, which in r²SCAN hardly changes the host's gap.", "The host was relaxed with its symmetry kept. On a coarser k-mesh that both codes took, VASP's gap with the supercell's PAW files differs from our DFT code's in HSE06 by −0.022 eV (−0.5%), and in DD-RSH-CAM by −0.020 eV (−0.4%).", "DD-RSH-CAM's share of exact exchange comes from the electronic permittivity in r²SCAN, and wasn't made self-consistent. Fitted to the screening in the random-phase approximation on r²SCAN's bands, its inverse range is 1.48 Å⁻¹.", "The search can still miss a lower structure. In 91 settled defects of a random sample, twelve further random starting structures at each charge that they held lowered the least energy at some Fermi level by over 0.1 eV in 11, in r²SCAN's first supercell. The median of those falls was 0.4 eV (17% of the gap), and the largest 1.9 eV. Counting unstable charges too, 27 of 424 states fell by over 0.1 eV. This record's values include no such further random structures.", "To scale any error here, 0.1 eV is 2.4% of this crystal's gap in HSE06. The tests and other runs of ours that the methods' notes cite mostly used earlier builds of the programs."], "on r²SCAN": ["Aligned by the mean electrostatic potential, HSE06's valence-band top lies 0.86 eV below r²SCAN's, and its conduction-band bottom 0.34 eV above r²SCAN's, whose gap is 3.00 eV with the supercell's settings. Unless it is said below, a deep level stays put while those edges move, so its depth changes by that edge's shift.", "With r²SCAN, VASP also relaxed the states that are stable or nearly so in a larger supercell, of 160 atoms whose images lie 12.2 Å apart, and corrected them likewise. That changed their energies by −0.01 eV at +1, −0.03 eV at 0 and −0.06 eV at −1. The results include those changes, while the structures and the relaxation that follows a capture are the first cell's. Any other charge takes the change of the nearest one that was repeated. Counting from the valence-band top, the first cell alone gave (+1/0) at 3.34 eV; (0/−1) at 3.42 eV.", "At a charge of +1, it has 6 O at 2.09 to 2.20 Å, where Ga had 6 O at 1.94 to 2.08 Å. At a charge of 0, with one unpaired electron and 58% of the atoms' spin on one Pb and two O, it has 6 O at 2.20 to 2.35 Å, where Ga had 6 O at 1.94 to 2.08 Å. At a charge of −1, it has 6 O at 2.29 to 2.46 Å, where Ga had 6 O at 1.94 to 2.08 Å, and lies 0.3 Å off the site.", "Of that relaxation, 0.35 eV is the correction for the cell's size, mostly for the ions' polarisation beyond it. The motion and its forces are only those within the cell. By the forces that set off that motion, the phonons' mean energy is 61 meV, and so the Huang–Rhys factor is 19. That makes the band 0.63 eV wide at half its height in the cold, and 0.70 eV at 300 K. The two states' parabolas cross 0.97 eV up, which is the classical barrier to capture without light. Any error in HSE06's gap passes into these energies. Stiff modes rule the phonons' mean energy, so the Huang–Rhys factor is a lower bound. The hole is taken from its band's edge, though by this method it first traps itself in this crystal, by 0.68 eV, which would lower the zero-phonon line by as much. In our tests of an earlier version of this method in GaN, emission peaks were 0.15 to 0.9 eV too low, or 4 to 26% of its gap.", "O₂ is taken as no richer than at 1000 K and 1 bar, and all else is at 0 K. With the Fermi level less than 1.10 eV above the valence-band top its energy is below zero, so it would form until it had pushed the Fermi level back.", "The charge 0 is stable by only 0.03 eV, which is within this method's error, so it may not be stable at all. HSE06 often makes so wide a gap too narrow, by a few tenths of an eV or, in the widest, by over 2 eV, so levels may lie further from one edge or both than is given, and one just inside the true gap may be missed. The edges' error also passes into the formation energies of charged states, and of those with a shallow or localised carrier.", "The chemical potentials rest on energies at 0 K in r²SCAN, by our DFT code, of the elements, the host and any competing phases, each relaxed within its symmetry and searched for lower magnetic states in small cells. Those phases were picked from lists of known and predicted crystals by earlier calculations and learned potentials' estimates, so one may have been missed. Unmeasured cells that seem to be only the host with a little of the guest weren't counted."], "on HSE06": ["Our DFT code then relaxed the perfect cell and three of the defect's structures in HSE06, on the same lattice. The perfect cell's atoms moved by up to 0.02 Å, which gained 0.03 eV, and the defect's structures were given the same moves beforehand. The valence-band top and the gap of 4.21 eV are HSE06's by our DFT code for the crystal's own cell, whose atoms were relaxed likewise, but on a k-mesh and with its symmetry kept. That widened the gap by 0.01 eV.", "At each structure's end our DFT code searched for a lower electronic state, with the net spin free. The atoms were held in that search, so it can miss a state that is lower only once they have moved. For the states that count it found none more than 0.03 eV lower.", "With r²SCAN, VASP also relaxed the states that are stable or nearly so in a larger supercell, of 160 atoms whose images lie 12.2 Å apart, and corrected them likewise. That changed their energies by −0.01 eV at +1, −0.03 eV at 0 and −0.06 eV at −1. HSE06 wasn't run in that cell, and its energies at those charges are given the same changes. Any other charge takes the change of the nearest one that was repeated.", "As the Fermi level rises through the gap, the defect's charge goes from +1 to −1. (+1/−1) lies 3.40 eV above the valence-band top and 0.81 eV below the conduction-band bottom. It takes more than one electron at once, but there the charge 0 lies 0.04 eV higher, so near that a negative U isn't shown.", "At a charge of +1, it has 6 O at 2.09 to 2.19 Å, where Ga had 6 O at 1.94 to 2.08 Å. At a charge of −1, it has 6 O at 2.28 to 2.46 Å, where Ga had 6 O at 1.94 to 2.08 Å, and lies 0.3 Å off the site.", "The defect's own relaxation in HSE06 gained 0.03 eV at +1, 0.04 eV at 0 and 0.04 eV at −1.", "The following capture's numbers are only for information, and aren't settled, since one of its two states isn't counted as stable. At a charge of −1 the defect can capture a hole from the valence-band top, which frees 3.36 eV. The atoms then move, by 2.1 amu^½ Å in mass-weighted distance, and give 1.04 eV to phonons, so the emission peaks at 2.32 eV. Of that relaxation, 0.35 eV is the correction for the cell's size, mostly for the ions' polarisation beyond it. The motion and its forces are only those within the cell. By the forces that set off that motion, the phonons' mean energy is 60 meV, and so the Huang–Rhys factor is 17. That makes the band 0.59 eV wide at half its height in the cold, and 0.65 eV at 300 K. The two states' parabolas cross 1.3 eV up, which is the classical barrier to capture without light. Any error in HSE06's gap passes into these energies. This capture is at the level (0/−1), 3.36 eV above the valence-band top and 0.85 eV below the conduction-band bottom. That isn't among the levels above, since the state at a charge of 0 misses being stable by 0.04 eV where it comes nearest. In that state, with one unpaired electron and 56% of the atoms' spin on one Pb and two O, it has 6 O at 2.18 to 2.34 Å, where Ga had 6 O at 1.94 to 2.08 Å.", "HSE06 often makes so wide a gap too narrow, by a few tenths of an eV or, in the widest, by over 2 eV, so levels may lie further from one edge or both than is given, and one just inside the true gap may be missed."], "on DD-RSH-CAM": ["Our DFT code then relaxed the perfect cell and three of the defect's structures in DD-RSH-CAM, on the same lattice. The perfect cell's atoms moved by up to 0.06 Å, which gained 0.18 eV, and the defect's structures were given the same moves beforehand. The valence-band top and the gap of 5.72 eV are DD-RSH-CAM's by our DFT code for the crystal's own cell, whose atoms were relaxed likewise, but on a k-mesh and with its symmetry kept. That widened the gap by 0.04 eV. DD-RSH-CAM's share of exact exchange falls from 100% at short range to 26% at long range, which is the inverse of the crystal's electronic permittivity, and is half way between at 0.3 Å.", "At each structure's end our DFT code searched for a lower electronic state, with the net spin free. The atoms were held in that search, so it can miss a state that is lower only once they have moved. For the states that count it found none more than 0.03 eV lower.", "With r²SCAN, VASP also relaxed the states that are stable or nearly so in a larger supercell, of 160 atoms whose images lie 12.2 Å apart, and corrected them likewise. That changed their energies by −0.01 eV at +1, −0.03 eV at 0 and −0.06 eV at −1. DD-RSH-CAM wasn't run in that cell, and its energies at those charges are given the same changes. Any other charge takes the change of the nearest one that was repeated.", "As the Fermi level rises through the gap, the defect's charge goes from +1 to −1. (+1/−1) lies 4.53 eV above the valence-band top and 1.20 eV below the conduction-band bottom. It takes more than one electron at once, but there the charge 0 lies 0.07 eV higher, so near that a negative U isn't shown.", "That puts (+1/0) 0.88 eV and (0/−1) 0.81 eV below HSE06's conduction-band bottom.", "At a charge of +1, it has 6 O at 2.08 to 2.18 Å, where Ga had 6 O at 1.93 to 2.08 Å. At a charge of −1, it has 6 O at 2.28 to 2.47 Å, where Ga had 6 O at 1.93 to 2.08 Å.", "The defect's own relaxation in DD-RSH-CAM gained 0.06 eV at +1, 0.06 eV at 0 and 0.07 eV at −1.", "The following capture's numbers are only for information, and aren't settled, since one of its two states isn't counted as stable. At a charge of −1 the defect can capture a hole from the valence-band top, which frees 4.46 eV. Of that relaxation, 0.36 eV is the correction for the cell's size, mostly for the ions' polarisation beyond it. The motion and its forces are only those within the cell. By the forces that set off that motion, the phonons' mean energy is 61 meV, and so the Huang–Rhys factor is 19. That makes the band 0.62 eV wide at half its height in the cold, and 0.68 eV at 300 K. The two states' parabolas cross 2.4 eV up, which is the classical barrier to capture without light. Any error in DD-RSH-CAM's gap passes into these energies. This capture is at the level (0/−1), 4.46 eV above the valence-band top and 1.27 eV below the conduction-band bottom. That isn't among the levels above, since the state at a charge of 0 misses being stable by 0.07 eV where it comes nearest. In that state, with one unpaired electron and 58% of the atoms' spin on one Pb and two O, it has 6 O at 2.18 to 2.33 Å, where Ga had 6 O at 1.93 to 2.08 Å.", "In our tests on oxides of Zn, Cd or main-group metals, DD-RSH-CAM's gap was usually wider than the measured one, in nine of them by 0.7 eV on average. So this gap may be too wide, and levels may lie nearer one edge or both than is given."]}, "run_times": ["HSE06 single point, with a search for lower states, in our DFT code (80 atoms): 228 s on 8 vCPUs (AMD EPYC).", "HSE06 relaxation, with a search for lower states, in our DFT code (80 atoms): 163 s on 8 vCPUs (AMD EPYC).", "HSE06 band edges of the host in our DFT code (10 atoms): 18 s on 16 vCPUs (AMD EPYC).", "HSE06 relaxation of the host's own cell in our DFT code (10 atoms): 97 s on 8 vCPUs (Intel Xeon).", "HSE06 band edges of the host in our DFT code (10 atoms): 29 s on 8 vCPUs (AMD EPYC).", "HSE06 relaxation, with a search for lower states, in our DFT code, 2 runs (80 atoms): 15 s each on one H200.", "HSE06 relaxation, with a search for lower states, in our DFT code (80 atoms): 25 s on one H100.", "DD-RSH-CAM single point, with a search for lower states, in our DFT code (80 atoms): 378 s on 8 vCPUs (AMD EPYC).", "DD-RSH-CAM relaxation, with a search for lower states, in our DFT code (80 atoms): 300 s on 8 vCPUs (AMD EPYC).", "DD-RSH-CAM band edges of the host in our DFT code (10 atoms): 24 s on 16 vCPUs (AMD EPYC).", "DD-RSH-CAM relaxation of the host's own cell in our DFT code (10 atoms): 240 s on 8 vCPUs (Intel Xeon).", "DD-RSH-CAM band edges of the host in our DFT code (10 atoms): 210 s on 8 vCPUs (Intel Xeon).", "DD-RSH-CAM relaxation, with a search for lower states, in our DFT code, 2 runs (80 atoms): 23 to 24 s each on one H200.", "DD-RSH-CAM relaxation, with a search for lower states, in our DFT code (80 atoms): 34 s on one H100.", "HSE06 single point, with a search for lower states, in our DFT code (80 atoms): 13 s on one H200.", "DD-RSH-CAM single point, with a search for lower states, in our DFT code (80 atoms): 18 s on one H200.", "HSE06 single point of a reference in our DFT code, 2 runs (1 to 4 atoms): 18 to 37 s each on 8 vCPUs (AMD EPYC).", "r²SCAN single point, with a search for lower states, in our DFT code, 4 runs (80 atoms): 55 to 174 s each on 8 vCPUs (AMD EPYC).", "r²SCAN single point of a reference in our DFT code, 2 runs (1 to 4 atoms): 4 s each on 8 vCPUs (AMD EPYC).", "G₀W₀ of the host in our DFT code (10 atoms): 16 s on 16 vCPUs (AMD EPYC).", "G₀W₀ of a doped supercell in our DFT code, 2 runs (80 atoms): 71 to 196 s each on 16 vCPUs (AMD EPYC)."]}